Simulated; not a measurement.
{"series": "Knocking W, kicked with one shared ligand, off bare W(110), along the normal, after a modification (6 in the cell, or 7.1 per nm²)", "what_changes": "the modifier, and with it the site", "about": "These values are gathered from the members' own records, and the series may have further members that aren't given here. A pair of members is compared in the methods that have both. The methods disagree on it if two put it in opposite orders, each by more than any stated margin, and it's otherwise too close to tell if one is within that margin. Signs are counted likewise. A percentage is null where the mean size is within the margin. Agreement between methods doesn't show that they're right.", "quantities": [{"quantity": "the least kick that takes it off, in eV", "methods_and_checks": ["Molecular dynamics in r²SCAN in VASP, on few k-points, with each threshold found to within 3%. Where surfaces are compared, each has one site, chosen for its few bonds to the host, and beside a foreign atom if any is. It needn't be the easiest site. A group's atoms all get the same velocity, and the threshold for a recoil of just one of them could be quite different. A sample was searched again in other functionals. Three thresholds in r²SCAN were checked against electron-beam damage. A threshold's largest part is the energy to free an atom, which was checked by 24 elements' cohesive energies, without zero-point or spin–orbit terms. In r²SCAN those are a mean of 0.36 eV (6%) off, and the differences between elements 0.51 eV (25%), of which 94% have the right sign. The three thresholds meet the marks that were set beforehand, but those differences miss theirs, of 20%, so a comparison between elemental solids is rough."], "members": [{"member": "added Cl: WCl from atom 54, with 13 bonds to Cl and W", "note": "It probably has to squeeze past another atom.", "r²SCAN": 12.3}, {"member": "added F: WF from atom 50, with 12 bonds to F and W", "note": "It probably has to squeeze past another atom.", "r²SCAN": 11.7}, {"member": "added H: WH from atom 59, with 14 bonds to H and W", "note": "W leaves. It probably has to squeeze past another atom.", "r²SCAN": 10.9}, {"member": "added O: WO from atom 48, with 13 bonds to O and W", "note": "W leaves. It probably has to squeeze past another atom.", "r²SCAN": 12.9}]}, {"quantity": "the frozen removal energy, in eV", "methods_and_checks": ["In VASP, on few k-points. The energy to take the kicked atoms far away with every atom frozen, theirs and the slab's, as single points on the r²SCAN structure. The slab and the free atoms are each neutral, and each the lowest that a few starting spins led to. The other methods start from r²SCAN's electronic states, and only rVV10 has long-range dispersion. Nothing relaxes, so it's more than a desorption energy. It can't be measured."], "members": [{"member": "added Cl: WCl from atom 54, with 13 bonds to Cl and W", "r²SCAN": 10.36, "r²SCAN+rVV10": 10.97, "PBEsol": 11.81, "RPBE": 9.16}, {"member": "added F: WF from atom 50, with 12 bonds to F and W", "r²SCAN": 9.78, "r²SCAN+rVV10": 10.28, "PBEsol": 10.97, "RPBE": 8.58}, {"member": "added H: WH from atom 59, with 14 bonds to H and W", "r²SCAN": 10.54, "r²SCAN+rVV10": 10.97, "PBEsol": 11.79, "RPBE": 9.56}, {"member": "added O: WO from atom 48, with 13 bonds to O and W", "r²SCAN": 13.41, "r²SCAN+rVV10": 13.91, "PBEsol": 14.34, "RPBE": 11.66}], "agreement": {"margin": 0.1, "all methods": {"on_each_member's_sign": {"agree": 4, "disagree": 0}, "on_each_pair's_order": {"agree": 5, "disagree": 0, "too_close_to_tell": 1}}, "r²SCAN+rVV10 against r²SCAN": {"on_each_member's_sign": {"agree": 4, "disagree": 0}, "on_each_pair's_order": {"agree": 5, "disagree": 0, "too_close_to_tell": 1}, "mean_difference": 0.51, "mean_absolute_difference_as_percent_of_the_mean_size": 4.6, "mean_absolute_difference_in_changes_between_members_as_percent_of_their_mean_size": 4.9}, "PBEsol against r²SCAN": {"on_each_member's_sign": {"agree": 4, "disagree": 0}, "on_each_pair's_order": {"agree": 5, "disagree": 0, "too_close_to_tell": 1}, "mean_difference": 1.21, "mean_absolute_difference_as_percent_of_the_mean_size": 10.9, "mean_absolute_difference_in_changes_between_members_as_percent_of_their_mean_size": 14.6}, "RPBE against r²SCAN": {"on_each_member's_sign": {"agree": 4, "disagree": 0}, "on_each_pair's_order": {"agree": 6, "disagree": 0}, "mean_difference": -1.28, "mean_absolute_difference_as_percent_of_the_mean_size": 11.6, "mean_absolute_difference_in_changes_between_members_as_percent_of_their_mean_size": 20.9}}}]}